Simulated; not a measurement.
{"formula": "Bi2MgF12", "space_group": "P-1", "property": "large polarons", "method": {"name": "r²SCAN+rVV10, by Fröhlich's model and Feynman's solution of it, from the band masses, the Born charges and the vibrations at Γ, with the response to a field in r²SCAN", "program": "dft", "known_error": "In our tests on six simple semiconductors and halides, the electrons' coupling lay within 20% of the value that follows from measurements in five (listed by Devreese, arXiv:cond-mat/0004497) and was half of it in CuCl (whose measured phonon we took from memory), and holes, edges of d or f bands and compounds of Pb, Bi or Po weren't tested."}, "notes": ["Spin–orbit coupling is left out. Where an edge is made of the levels of Bi, other than s levels, it can change that carrier's mass severalfold, and the other values change with the mass.", "Masses are in electron masses, at the polar phonons' energy from each band edge, and α is the Fröhlich coupling. The model leaves out short-range forces, which can trap a carrier whatever its α.", "Here k is in the reciprocal vectors of the cell that is given.", "The remaining notes are on the crystal's structure and ground state.", "The gap of a halide in r²SCAN+rVV10 is typically 25 to 35% too narrow, by our tests."], "caution": "The crystal's structure or ground state is in some doubt; see the notes after the results.", "structure": {"cell": {"a": 4.993, "b": 5.431, "c": 8.578, "alpha": 74.06, "beta": 89.55, "gamma": 63.44}, "sites": [["Bi", "2i", 0.2657, 0.5171, 0.7271], ["Mg", "1a", 0, 0, 0], ["F", "2i", -0.0012, 0.7433, 0.8737], ["F", "2i", 0.0507, 0.2481, 0.4617], ["F", "2i", 0.0633, 0.2571, 0.8044], ["F", "2i", 0.4433, 0.7539, 0.0599], ["F", "2i", 0.4455, 0.7507, 0.3805], ["F", "2i", 0.4688, 0.759, 0.7126]], "relaxed_in": "r²SCAN+rVV10", "starting_structure": "a guess, made by putting other elements into another crystal's structure, and relaxing or resizing it with learned potentials"}, "values": {"electron_frohlich_coupling": 4.19, "electron_polaron_binding_meV": 184, "electron_polaron_mass_m_e": 2.7, "hole_frohlich_coupling": 13.8, "hole_polaron_binding_meV": null, "hole_polaron_mass_m_e": null, "mean_longitudinal_polar_phonon_meV": 41}, "ground_state": {"method": "r²SCAN+rVV10", "program": "dft", "energy_above_hull_meV_per_atom": 0, "magnetic_order": "none"}, "notes_on_the_results": {"notes": ["ε∞ is 2.45 and ε₀ is 5.68, and 1/ε∞ − 1/ε₀, as a mean over directions, is 0.231. The longitudinal polar modes that screen most lie between 26 and 77 meV.", "Electrons, at Γ: the conductivity mass is 0.96, and α uses ⟨√m⟩² = 0.94. Summed over the polar modes, α is 4.19, and with a mean phonon of 41 meV the length √(ħ/2mω) is 9.9 Å. The polaron is bound by 184 meV, and its mass is 2.7.", "Holes, at Γ: the conductivity mass is 9.1, and α uses ⟨√m⟩² = 10. Summed over the polar modes, α is 13.83, and with a mean phonon of 41 meV the length √(ħ/2mω) is 3.0 Å. The polaron is bound by 952 meV, and its mass is 9000. With the band's anisotropy, the coupling adds to the polaron's mass, to first order, as α = 20.12 would in a round band. By direction and band, the masses run from about 2.1 to 45 or more, so one mass stands for them only roughly. The polaron's binding and mass count as no value, since so strongly coupled a carrier may well trap itself and hop, which a large polaron's model doesn't describe. Many carriers would lie further from the edge than the band was followed, so the conductivity mass and the polaron's mass are rough. Another valley at the zone-boundary point k = (0.5, 0.5, 0), 0.07 eV further from the gap, is left out.", "Each band within 0.12 eV of an edge is calculated out to 0.4 Å⁻¹ from it, and interpolated smoothly between the calculated directions. The conductivity mass is from the carriers' mean squared speed in those bands, by Boltzmann's weights. Their kT is set to two fifths of the phonons' energy, so that a parabolic band's current would be carried at that energy.", "For the coupling and the range of masses, a band is taken as a parabola in each direction, which understates α and the polaron's mass where it flattens further out. Where it doesn't reach the phonons' energy, the parabola is fitted where it comes nearest to that, and is rough. In the coupling, a split-off band counts by its Boltzmann factor at 300 K, or is left out if it's over 0.04 eV away and flat in some direction. A polaron's mass is the conductivity mass times the factor that Feynman's whole solution gives for the ellipsoid that best fits its band.", "The remaining notes are on the crystal's structure and ground state.", "Learned potentials relaxed some other structures of this formula and put them higher, and DFT didn't calculate them, so one may still be lower."]}, "run_times": {"this_property": ["r²SCAN+rVV10 finite-difference Γ-point phonons with their ground state (15 atoms, 60 k-points): 78 s on 16 vCPUs (AMD EPYC).", "r²SCAN DFPT permittivity and Born charges with their ground state (15 atoms, 60 k-points, further k-points of its own for the field's response): 26 s on 16 vCPUs (AMD EPYC).", "r²SCAN+rVV10 single point with band energies (15 atoms, 60 k-points, bands at 189 k-points): 6 s on 16 vCPUs (AMD EPYC).", "r²SCAN+rVV10 single point with band energies, 3 runs (15 atoms, 60 k-points, bands at 7 k-points): 11 to 24 s each on 4 vCPUs (Intel Xeon), summing to 49 s.", "Together these used 33 vCPU-minutes."]}}